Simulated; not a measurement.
{"formula": "MnCu6Au12", "space_group": "R-3", "property": "Mössbauer parameters", "of": {"nucleus": "197Au"}, "method": {"name": "r²SCAN", "program": "dft", "known_error": "Those of linear gold(I) were 11 to 38% too small, and those of square-planar gold(III) up to 1.9 mm/s off, most of all where the measured one is near zero. These runs use the DFT code's usual PAW data, as the ground state did."}, "notes": ["The hyperfine field rests on the calculated magnetic order, leaves out its orbital and dipolar parts, which can be as large, and isn't given as a value. It has hardly been tested at this nucleus, and may be several times off.", "Spin–orbit coupling is left out, which can move the gradients at and beside Au. In our tests it moved some heavy elements' by next to nothing, and Bi's in Bi₂Se₃ by over half.", "The gradients are those of the magnetic state, whose order, uneven filling of the orbitals or slight distortion can give a site a gradient or an asymmetry that the structure's symmetry forbids.", "Where the asymmetry is near 1, the signs and Vzz's axis say little.", "A range runs over a site's atoms, which the magnetic state makes differ.", "The remaining notes are on the crystal's structure and ground state.", "r²SCAN can give a metal moments that are too large, or that the real one lacks, and can choose the wrong order."], "caution": "Some of these results are doubtful; see the notes after them.", "structure": {"cell": {"a": 12.241, "c": 6.873}, "sites": [["Mn", "3a", 0, 0, 0], ["Cu", "18f", 0.0332, 0.283, 0.3288], ["Au", "18f", 0.0049, 0.1389, 0.6633], ["Au", "18f", 0.065, 0.5585, 0.6705]], "relaxed_in": "r²SCAN", "starting_structure": "a calculated one from the Alexandria database"}, "values": {"sites": {"Au1": {"isomer_shift_mm_per_s": null, "quadrupole_splitting_mm_per_s": 0.98, "Vzz_1e21_V_per_m2": 8.04, "asymmetry": {"from": 0.97, "to": 1.0}, "contact_hyperfine_field_T": null}, "Au2": {"isomer_shift_mm_per_s": null, "quadrupole_splitting_mm_per_s": -0.76, "Vzz_1e21_V_per_m2": -6.64, "asymmetry": {"from": 0.68, "to": 0.76}, "Vzz_axis": "towards a neighbouring Au", "contact_hyperfine_field_T": null}}}, "ground_state": {"method": "r²SCAN", "program": "dft", "energy_above_hull_meV_per_atom": 27, "magnetic_order": "antiferromagnetic"}, "notes_on_the_results": {"notes": ["The parameters are for atoms at rest. Velocities are for the γ ray of 77.3 keV. The splitting has the sign of eQVzz, for the ground level's tabulated quadrupole moment Q of +547 mb (Stone, IAEA, INDC(NDS)-0833, 2021). A site's number counts its element's sites in the structure's order.", "At Au1 the isomer shift comes out as +0.93 mm/s.", "At Au1, a coarser mesh of k-points changes the quadrupole splitting by 0.07 mm/s.", "At Au1 the asymmetry is so near 1 that the quadrupole splitting and Vzz have no sign.", "At Au1 the calculation gives a contact hyperfine field of size 14.9 to 38.5 T.", "At Au2 the isomer shift comes out as +1.01 mm/s.", "At Au2, a coarser mesh of k-points changes the quadrupole splitting by 0.07 mm/s.", "At Au2 the calculation gives a contact hyperfine field of size 21.9 to 29.7 T.", "By Löwdin's projections in the DFT code, Au1's d orbitals hold 9.75 electrons, and dxy + dx²−y² − (dxz + dyz)/2 − dz² is +0.01, with z along the axis of Vzz; Au2's d orbitals hold 9.75 electrons, and dxy + dx²−y² − (dxz + dyz)/2 − dz² is +0.02, with z along the axis of Vzz. These counts move charge from anions to cations, so they compare only between sites with like neighbours, and to about 0.03 electron. A positive imbalance makes Vzz more positive, but uneven p orbitals, which aren't counted, often outweigh it.", "The isomer shift is against a source in Pt, from the density at the nucleus by a straight line that is fitted to the measured shifts of 12 sites. It misses those by nearly a fifth of their range, so the shift isn't given as a value.", "The remaining notes are on the crystal's structure and ground state.", "A non-collinear magnetic order, of which none was calculated, is likely to be lower."]}, "run_times": {"this_property": ["r²SCAN single point with electric field gradients (38 atoms, 196 k-points, spin-polarised): 5.0 min on 60 vCPUs (Intel Xeon).", "r²SCAN single point with electric field gradients on a coarser k-mesh as a check, 3 runs (38 atoms, 90 k-points, spin-polarised): 2.4 to 3.6 min each on 16 vCPUs (Intel Xeon), summing to 8.8 min.", "r²SCAN search for the lowest filling of the orbitals with electric field gradients on a coarser k-mesh as a check (38 atoms, 90 k-points, spin-polarised): 6.2 min on 16 vCPUs (Intel Xeon).", "r²SCAN single point (38 atoms, 160 k-points, spin-polarised): 31 min on 16 vCPUs (Intel Xeon).", "Together these used 17 vCPU-hours."]}}